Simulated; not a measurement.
{"formula": "V3Co", "space_group": "Pm-3n", "property": "orbital make-up of the electronic states", "method": {"name": "r²SCAN, with Löwdin's projections of the states", "program": "our DFT code", "known_error": "In our tests on 61 crystals, our DFT code and VASP agreed within 0.05 eV on a centre and 1 point on a share nine times in ten, but another choice of orbitals often changes a share by 10 to 60% of itself, and typically moves a centre by 0.1 eV, or by 0.3 for an early metal's d and 0.7 for a metal's p."}, "notes": ["Our DFT code projects the states on free atoms' orbitals, made orthogonal by Löwdin's method, and our own script averages over energy, so counts and shares are approximate.", "A shell's centre is the mean energy of the middle 80% of its filled states, over all its element's atoms, and its marks are the means around their 10% and 90% points. Its count includes its share of the bonds, so a formally empty shell has one too.", "Energies are from the Fermi level, and states are counted down to −12 eV, or −17 for V 3d. A shell may have gaps between its marks, so its centre is a mean and needn't be a level. Weight in a distant band can pull a mark far out, and the centre too.", "Densities of states are of both spins, and are converged to about 5%, except beside narrow peaks and in dips. Those at the Fermi level are averaged over about 0.1 eV, so beside a steep edge they take in its tail.", "The rest of the states lies in shells that aren't named, such as most elements' outer s, or in no orbital, as between the atoms. Most metals' empty p shells aren't projected on, so their neighbours' counts and shares take in part of that weight."], "structure": {"cell": {"a": 4.616}, "sites": [["V", "6c", 0.25, 0, 0.5], ["Co", "2a", 0, 0, 0]], "relaxed_in": "r²SCAN", "starting_structure": "a calculated one from the Materials Project"}, "values": {"filled_shells": {"V 3d": {"electrons_per_atom": 4.0, "centre_eV": -1.96, "lower_mark_eV": -3.8, "upper_mark_eV": -0.6}, "Co 3d": {"electrons_per_atom": 7.8, "centre_eV": -2.35, "lower_mark_eV": -3.6, "upper_mark_eV": -1.0}}, "states_at_the_fermi_level_per_eV_per_atom": 0.5, "mean_states_per_eV_per_atom_in_ranges_from_the_fermi_level": {"−1.5 to 0 eV": 1.16, "−0.3 to 0 eV": 0.55, "0 to 0.3 eV": 1.06, "0 to 1.5 eV": 1.13}, "shares_at_the_fermi_level_percent": {"V 3d": 68, "Co 3d": 24, "the rest": 8}, "states_at_the_fermi_level_per_eV_per_atom_of_its_element": {"V 3d": 0.45, "Co 3d": 0.48}}, "ground_state": {"method": "r²SCAN", "program": "our DFT code", "energy_above_hull_meV_per_atom": 0, "magnetic_order": "none"}, "notes_on_the_results": {"notes": ["Within 1.5 eV of the Fermi level the density of states, per eV and atom and averaged over about 0.1 eV, is highest (2.09) at +0.35 eV. It stays above half of that from +0.18 to +0.88 eV. Within 1.5 eV of the Fermi level it is lowest (0.49) at −0.10 eV."]}, "run_times": {"this_property": ["Our DFT code, r²SCAN single point with density of states (8 atoms, 8×8×8 k-mesh, 14×14×14 k-mesh for the density of states): 12 s on 4 vCPUs (AMD EPYC)."]}}